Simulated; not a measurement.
{"series": "Ions by the loss of I from CHClₙI, in the gas", "what_changes": "the number of Cl ligands, n", "about": "These values are gathered from the members' own records, and the series may have further members that aren't given here. A pair of members is compared in the methods that have both. The methods disagree on it if two put it in opposite orders, each by more than any stated margin, and it's otherwise too close to tell if one is within that margin. Signs are counted likewise. A percentage is null where the mean size is within the margin. Agreement between methods doesn't show that they're right.", "quantities": [{"quantity": "the threshold at 0 K of dissociative attachment, with the electron on what is lost, in eV", "methods_and_checks": ["A threshold is the least energy that an electron has to bring for the parts at rest, with no barrier or resonance calculated, and a negative one means that the step gives out energy. Single points in PySCF, in a triple-zeta basis with diffuse functions (quadruple zeta for CCSD(T)), on ωB97X-D3(BJ) structures, with a shared spin–orbit shift and, unless the value is vertical, zero-point energy. A member may never have been made. Each ion has the lowest form that any start reached. Other isomers weren't searched for, and may lie lower. Thresholds of attachment aren't checked against measurements."], "members": [{"member": "e⁻ + CHI → CH + I⁻", "note": "The methods disagree on the spin of CHI: the triplet is lower in PBE0-D3(BJ) and r²SCAN-D4, by up to 0.25 eV. The relaxed CHI is taken as the singlet in every method. In the reference determinant of CCSD(T), CHI is a mixture of spins (⟨S²⟩ is 0.48, against 0.00 for a pure singlet), which makes CCSD(T) less sure.", "ωB97M-V": -0.31, "PBE0-D3(BJ)": -0.16, "r²SCAN-D4": -0.16, "B2GP-PLYP-D3(BJ)": -0.3, "CCSD(T)": -0.31}, {"member": "e⁻ + CHClI → CHCl + I⁻", "note": "The methods disagree on the spin of CHCl: the triplet is lower in PBE0-D3(BJ), by up to 0.04 eV. The relaxed CHCl is taken as the singlet in every method. In the reference determinant of CCSD(T), CHCl is a mixture of spins (⟨S²⟩ is 0.42, against 0.00 for a pure singlet), which makes CCSD(T) less sure.", "ωB97M-V": -0.68, "PBE0-D3(BJ)": -0.3, "r²SCAN-D4": -0.49, "B2GP-PLYP-D3(BJ)": -0.49, "CCSD(T)": -0.62}, {"member": "e⁻ + CHCl2I → CHCl2 + I⁻", "ωB97M-V": -1.13, "PBE0-D3(BJ)": -1.17, "r²SCAN-D4": -1.32, "B2GP-PLYP-D3(BJ)": -1.08, "CCSD(T)": -1.08}], "agreement": {"margin": 0.05, "all methods": {"on_each_member's_sign": {"agree": 3, "disagree": 0}, "on_each_pair's_order": {"agree": 3, "disagree": 0}}, "PBE0-D3(BJ) against ωB97M-V": {"on_each_member's_sign": {"agree": 3, "disagree": 0}, "on_each_pair's_order": {"agree": 3, "disagree": 0}, "mean_difference": 0.163, "mean_absolute_difference_as_percent_of_the_mean_size": 26.9, "mean_absolute_difference_in_changes_between_members_as_percent_of_their_mean_size": 51.2}, "r²SCAN-D4 against ωB97M-V": {"on_each_member's_sign": {"agree": 3, "disagree": 0}, "on_each_pair's_order": {"agree": 3, "disagree": 0}, "mean_difference": 0.05, "mean_absolute_difference_as_percent_of_the_mean_size": 25.0, "mean_absolute_difference_in_changes_between_members_as_percent_of_their_mean_size": 46.3}, "B2GP-PLYP-D3(BJ) against ωB97M-V": {"on_each_member's_sign": {"agree": 3, "disagree": 0}, "on_each_pair's_order": {"agree": 3, "disagree": 0}, "mean_difference": 0.0833, "mean_absolute_difference_as_percent_of_the_mean_size": 11.8, "mean_absolute_difference_in_changes_between_members_as_percent_of_their_mean_size": 22.0}, "CCSD(T) against ωB97M-V": {"on_each_member's_sign": {"agree": 3, "disagree": 0}, "on_each_pair's_order": {"agree": 3, "disagree": 0}, "mean_difference": 0.0367, "mean_absolute_difference_as_percent_of_the_mean_size": 5.2, "mean_absolute_difference_in_changes_between_members_as_percent_of_their_mean_size": 7.3}}}, {"quantity": "the threshold at 0 K of dissociative ionisation, in eV", "methods_and_checks": ["A threshold is the least energy that an electron has to bring for the parts at rest, with no barrier or resonance calculated, and a negative one means that the step gives out energy. Single points in PySCF, in a triple-zeta basis with diffuse functions (quadruple zeta for CCSD(T)), on ωB97X-D3(BJ) structures, with a shared spin–orbit shift and, unless the value is vertical, zero-point energy. A member may never have been made. Each ion has the lowest form that any start reached. Other isomers weren't searched for, and may lie lower. The check that follows covers only the members that are marked as within it. On 16 measured thresholds of dissociative ionisation (of halomethanes, three hydrides and three carbonyls), ωB97M-V is off by a mean of 0.25 eV (2.1%), which passes the limit of 3% that was set beforehand, as do its trends."], "members": [{"member": "e⁻ + CHI → CH⁺ + I + 2 e⁻", "note": "It's within the check. The methods disagree on the spin of CHI: the triplet is lower in PBE0-D3(BJ) and r²SCAN-D4, by up to 0.25 eV. The relaxed CHI is taken as the singlet in every method. In the reference determinant of CCSD(T), CHI is a mixture of spins (⟨S²⟩ is 0.48, against 0.00 for a pure singlet), which makes CCSD(T) less sure.", "ωB97M-V": 13.28, "PBE0-D3(BJ)": 13.79, "r²SCAN-D4": 13.79, "B2GP-PLYP-D3(BJ)": 13.39, "CCSD(T)": 13.22}, {"member": "e⁻ + CHClI → CHCl⁺ + I + 2 e⁻", "ωB97M-V": 11.39, "PBE0-D3(BJ)": 11.65, "r²SCAN-D4": 11.6, "B2GP-PLYP-D3(BJ)": 11.43, "CCSD(T)": 11.44}], "agreement": {"margin": 0.05, "all methods": {"on_each_member's_sign": {"agree": 2, "disagree": 0}, "on_each_pair's_order": {"agree": 1, "disagree": 0}}, "PBE0-D3(BJ) against ωB97M-V": {"on_each_member's_sign": {"agree": 2, "disagree": 0}, "on_each_pair's_order": {"agree": 1, "disagree": 0}, "mean_difference": 0.385, "mean_absolute_difference_as_percent_of_the_mean_size": 3.1, "mean_absolute_difference_in_changes_between_members_as_percent_of_their_mean_size": 13.2}, "r²SCAN-D4 against ωB97M-V": {"on_each_member's_sign": {"agree": 2, "disagree": 0}, "on_each_pair's_order": {"agree": 1, "disagree": 0}, "mean_difference": 0.36, "mean_absolute_difference_as_percent_of_the_mean_size": 2.9, "mean_absolute_difference_in_changes_between_members_as_percent_of_their_mean_size": 15.9}, "B2GP-PLYP-D3(BJ) against ωB97M-V": {"on_each_member's_sign": {"agree": 2, "disagree": 0}, "on_each_pair's_order": {"agree": 1, "disagree": 0}, "mean_difference": 0.075, "mean_absolute_difference_as_percent_of_the_mean_size": 0.6, "mean_absolute_difference_in_changes_between_members_as_percent_of_their_mean_size": 3.7}, "CCSD(T) against ωB97M-V": {"on_each_member's_sign": {"agree": 2, "disagree": 0}, "on_each_pair's_order": {"agree": 1, "disagree": 0}, "mean_difference": -0.005, "mean_absolute_difference_as_percent_of_the_mean_size": 0.4, "mean_absolute_difference_in_changes_between_members_as_percent_of_their_mean_size": 5.8}}}, {"quantity": "the threshold at 0 K of dissociative attachment, with the electron on what remains, in eV", "methods_and_checks": ["A threshold is the least energy that an electron has to bring for the parts at rest, with no barrier or resonance calculated, and a negative one means that the step gives out energy. Single points in PySCF, in a triple-zeta basis with diffuse functions (quadruple zeta for CCSD(T)), on ωB97X-D3(BJ) structures, with a shared spin–orbit shift and, unless the value is vertical, zero-point energy. A member may never have been made. Each ion has the lowest form that any start reached. Other isomers weren't searched for, and may lie lower. Thresholds of attachment aren't checked against measurements."], "members": [{"member": "e⁻ + CHI → CH⁻ + I", "note": "The methods disagree on the spin of CHI: the triplet is lower in PBE0-D3(BJ) and r²SCAN-D4, by up to 0.25 eV. The relaxed CHI is taken as the singlet in every method. In the reference determinant of CCSD(T), CHI is a mixture of spins (⟨S²⟩ is 0.48, against 0.00 for a pure singlet), which makes CCSD(T) less sure.", "ωB97M-V": 1.37, "PBE0-D3(BJ)": 1.42, "r²SCAN-D4": 1.31, "B2GP-PLYP-D3(BJ)": 1.42, "CCSD(T)": 1.44}, {"member": "e⁻ + CHClI → CHCl⁻ + I", "ωB97M-V": 1.07, "PBE0-D3(BJ)": 1.32, "r²SCAN-D4": 1.22, "B2GP-PLYP-D3(BJ)": 1.18, "CCSD(T)": 1.08}], "agreement": {"margin": 0.05, "all methods": {"on_each_member's_sign": {"agree": 2, "disagree": 0}, "on_each_pair's_order": {"agree": 1, "disagree": 0}}, "PBE0-D3(BJ) against ωB97M-V": {"on_each_member's_sign": {"agree": 2, "disagree": 0}, "on_each_pair's_order": {"agree": 1, "disagree": 0}, "mean_difference": 0.15, "mean_absolute_difference_as_percent_of_the_mean_size": 12.3, "mean_absolute_difference_in_changes_between_members_as_percent_of_their_mean_size": 66.7}, "r²SCAN-D4 against ωB97M-V": {"on_each_member's_sign": {"agree": 2, "disagree": 0}, "on_each_pair's_order": {"agree": 1, "disagree": 0}, "mean_difference": 0.045, "mean_absolute_difference_as_percent_of_the_mean_size": 8.6, "mean_absolute_difference_in_changes_between_members_as_percent_of_their_mean_size": 70.0}, "B2GP-PLYP-D3(BJ) against ωB97M-V": {"on_each_member's_sign": {"agree": 2, "disagree": 0}, "on_each_pair's_order": {"agree": 1, "disagree": 0}, "mean_difference": 0.08, "mean_absolute_difference_as_percent_of_the_mean_size": 6.6, "mean_absolute_difference_in_changes_between_members_as_percent_of_their_mean_size": 20.0}, "CCSD(T) against ωB97M-V": {"on_each_member's_sign": {"agree": 2, "disagree": 0}, "on_each_pair's_order": {"agree": 1, "disagree": 0}, "mean_difference": 0.04, "mean_absolute_difference_as_percent_of_the_mean_size": 3.3, "mean_absolute_difference_in_changes_between_members_as_percent_of_their_mean_size": 20.0}}}]}